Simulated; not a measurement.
{"formula": "LaAu6Al", "space_group": "P4/mmm", "property": "Mössbauer parameters", "of": {"nucleus": "197Au"}, "method": {"name": "r²SCAN", "program": "dft", "known_error": "Those of linear gold(I) were 11 to 38% too small, and those of square-planar gold(III) up to 1.9 mm/s off, most of all where the measured one is near zero."}, "notes": ["Spin–orbit coupling is left out, which can move the gradients at and beside Au. In our tests it moved some heavy elements' by next to nothing, and Bi's in Bi₂Se₃ by over half.", "The line was fitted to shifts from −1.47 to +2.45 mm/s, so one outside that range may be further off."], "values": {"sites": {"Au1": {"isomer_shift_mm_per_s": null, "quadrupole_splitting_mm_per_s": -3.32, "Vzz_1e21_V_per_m2": -31.3, "asymmetry": 0, "Vzz_axis": "along c (towards a neighbouring Au)"}, "Au2": {"isomer_shift_mm_per_s": null, "quadrupole_splitting_mm_per_s": 0.63, "Vzz_1e21_V_per_m2": 5.7, "asymmetry": 0.53, "Vzz_axis": "at right angles to c"}}}, "structure": {"cell": {"a": 4.135, "c": 9.665}, "sites": [["La", "1a", 0, 0, 0], ["Au", "2h", 0.5, 0.5, 0.1382], ["Au", "4i", 0, 0.5, 0.3388], ["Al", "1b", 0, 0, 0.5]], "relaxed_in": "r²SCAN", "starting_structure": "a calculated one from the Alexandria database"}, "ground_state": {"method": "r²SCAN", "program": "dft", "energy_above_hull_meV_per_atom": 73, "magnetic_order": "none"}, "notes_on_the_results": {"notes": ["The parameters are for atoms at rest. Velocities are for the γ ray of 77.3 keV. The splitting has the sign of eQVzz, for the ground level's tabulated quadrupole moment Q of +547 mb (Stone, IAEA, INDC(NDS)-0833, 2021). A site's number counts its element's sites in the structure's order.", "At Au1 the isomer shift comes out as +3.89 mm/s.", "At Au2 the isomer shift comes out as +2.27 mm/s.", "By Löwdin's projections in the DFT code, Au1's d orbitals hold 9.65 electrons, and dxy + dx²−y² − (dxz + dyz)/2 − dz² is 0.00, with z along the axis of Vzz; Au2's d orbitals hold 9.69 electrons, and dxy + dx²−y² − (dxz + dyz)/2 − dz² is +0.06, with z along the axis of Vzz. These counts move charge from anions to cations, so they compare only between sites with like neighbours, and to about 0.03 electron. A positive imbalance makes Vzz more positive, but uneven p orbitals, which aren't counted, often outweigh it.", "The isomer shift is against a source in Pt, from the density at the nucleus by a straight line that is fitted to the measured shifts of 12 sites. It misses those by nearly a fifth of their range, so the shift isn't given as a value."]}, "run_times": {"this_property": ["r²SCAN single point with electric field gradients (8 atoms, 2,352 k-points): 30 s on 4 vCPUs (AMD EPYC).", "r²SCAN single point with electric field gradients on a coarser k-mesh as a check (8 atoms, 1,152 k-points): 35 s on 4 vCPUs (Intel Xeon).", "r²SCAN single point (8 atoms, 576 k-points): 38 s on 4 vCPUs (Intel Xeon).", "Together these used 6.9 vCPU-minutes."]}}